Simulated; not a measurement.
{"formula": "CoBr2", "space_group": "P-3m1", "property": "the gap in a hybrid made for molecules, with unscreened exchange at long range", "method": {"name": "a long-range corrected hybrid, starting from the crystal as relaxed in r²SCAN+U+rVV10 (U = 2.3 eV on Co)", "program": "dft", "settings": {"hybrid": "LC-wPBE"}, "run_in": "LC-ωPBE", "as_run": ["The DFT code calculated the crystal as relaxed in r²SCAN+U+rVV10, with no atom moved and in its magnetic order, in LC-ωPBE, which has no exact exchange at short range and 100% at long range, on PBE."], "in_general": "CAM-B3LYP (Yanai et al., 2004) and LC-ωPBE (Vydrov and Scuseria, 2006) lack a crystal's screening. Spin–orbit coupling and zero-point motion are left out. Allowing for those, in our tests CAM-B3LYP's gaps were 1 to 3 eV too wide in semiconductors and main-group oxides, and LC-ωPBE's 4 to 5, reaching 5 and 7 with partly filled d shells. CAM-B3LYP was within about 1 eV in alkali halides and alkaline-earth fluorides. The DFT code gives the levels and the moments. Our own scripts find the band edges, taking levels between the k-mesh's points from a like hybrid of shorter range."}, "values": {"band_gap_by_LC-ωPBE_in_eV": 8.65}, "structure": {"cell": {"a": 3.745, "c": 6.101}, "sites": [["Co", "1a", 0, 0, 0], ["Br", "2d", "1/3", "2/3", 0.2356]], "relaxed_in": "r²SCAN+U+rVV10 (U = 2.3 eV on Co)", "starting_structure": "a calculated one from the Materials Project"}, "notes_on_the_results": {"notes": ["The DFT code calculated the crystal as relaxed in r²SCAN+U+rVV10, with no atom moved and in its magnetic order, in LC-ωPBE, which has no exact exchange at short range and 100% at long range, on PBE.", "Band gap (LC-ωPBE): 8.65 eV, direct. That is in the zone of the magnetic cell, which is twice as large as the crystal's primitive cell and folds its bands. r²SCAN+U+rVV10's own gap is 2.66 eV, and direct.", "Moments in LC-ωPBE: Co 2.68 (2.66 before) μB, with a net moment of 0.00 μB per formula unit."]}, "run_times": {"this_calculation": ["LC-ωPBE single point (6 atoms, 72 k-points, spin-polarised): 99 s on 16 vCPUs (Intel Xeon).", "The DFT code, double-range-separated hybrid single point with band energies (6 atoms, 72 k-points, bands at 1 k-point, spin-polarised): 83 s on 16 vCPUs (Intel Xeon).", "Together these used 49 vCPU-minutes."]}}